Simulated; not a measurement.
{"formula": "RbGa(HPO3)2", "space_group": "P6_3mc", "property": "Bader charges", "method": {"name": "r²SCAN, with Bader's analysis of the density", "program": "our DFT code", "known_error": "In our tests on over 100 crystals, our DFT code's and VASP's mean charges of an element differed by 0.01 e in the median, and by about 0.3 e at most, in perchlorates, where our DFT code's match a calculation with all the electrons."}, "notes": ["A Bader charge is not an oxidation state: in a salt it's usually smaller, and in an alloy it also counts how the atoms share the space.", "Our own script averages the atoms' charges, and gives any maximum of the density on a bond between two like atoms of a non-metal or metalloid to those atoms.", "The remaining notes are on the crystal's structure and ground state.", "The gap in r²SCAN is typically 20 to 30% too narrow, by our tests."], "structure": {"cell": {"a": 5.278, "c": 12.788}, "sites": [["Rb", "2b", "1/3", "2/3", 0], ["Ga", "2b", "1/3", "2/3", 0.2938], ["H", "2a", 0, 0, 0.2365], ["H", "2b", "1/3", "2/3", 0.5616], ["P", "2a", 0, 0, 0.3451], ["P", "2b", "1/3", "2/3", 0.6713], ["O", "6c", 0.159, 0.841, 0.3838], ["O", "6c", 0.4942, 0.5058, 0.7013]], "relaxed_in": "r²SCAN", "starting_structure": "a calculated one from the Open Quantum Materials Database"}, "values": {"mean_charges_e": {"Rb": 0.9, "Ga": 2.15, "H": -0.59, "P": 3.68, "O": -1.54}, "mean_basin_volumes_Å3": {"Rb": 25.4, "Ga": 6.7, "H": 8.8, "P": 3.6, "O": 15.3}}, "ground_state": {"method": "r²SCAN", "program": "our DFT code", "energy_above_hull_meV_per_atom": 2, "magnetic_order": "none"}, "notes_on_the_results": {"notes": ["The basins leave out 3% of the cell, where the density is under 0.001 electrons per bohr³."]}, "run_times": {"this_property": ["Our DFT code, r²SCAN single point with Bader charges (24 atoms, 147 k-points): 45 s on 4 vCPUs (Intel Xeon)."]}}